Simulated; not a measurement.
{"formula": "C8H22N8NiO10", "space_group": "P-1", "property": "magnetic ground state among collinear orders", "method": {"name": "r²SCAN+rVV10", "program": "dft", "known_error": "On insulators without a U in our tests, it told rightly whether a magnet has a net moment or is an antiferromagnet in 124 of 135, missed measured ordered moments by 0.4 μB on average, and gave an order to 9 of 22 that really have none. Its competing phases and elements may have used any of our builds. Put on one zero, their energies agreed within 0.13 meV per atom in nine of ten, but about one magnetic run in fifty ended in another state."}, "notes": ["The moments are spins alone, and a site's is that within a sphere whose radius is about 0.4 of its atom's shortest bond.", "A label such as O1 counts that element's sites, in the structure's order.", "Without a U, the gap in r²SCAN+rVV10 of a compound with moments on an open d shell can be several times too narrow."], "caution": "Some of these results are doubtful; see the notes after them.", "values": {"magnetic_order": "ferromagnetic", "kind_of_order_is_decided_in_this_method": false, "net_moment_μB_per_formula_unit": 2.0, "magnetisation_T": 0.06, "site_moments_μB": {"Ni": 1.68, "O1": 0.03, "O2": 0.03}, "list_of_orders": [{"order": "spins opposed in all of the Ni–Ni pairs at 6.79 Å, all at 7.15 Å and none at 9.44 Å", "energy_meV_per_magnetic_atom": -0.4}, {"order": "spins opposed in all of the Ni–Ni pairs at 6.79 Å, all at 7.15 Å and all at 9.44 Å", "energy_meV_per_magnetic_atom": -0.4}, {"order": "spins opposed in all of the Ni–Ni pairs at 6.79 Å, none at 7.15 Å and none at 9.44 Å", "energy_meV_per_magnetic_atom": -0.2}, {"order": "spins opposed in all of the Ni–Ni pairs at 6.79 Å, none at 7.15 Å and all at 9.44 Å", "energy_meV_per_magnetic_atom": -0.2}, {"order": "parallel spins", "energy_meV_per_magnetic_atom": 0}]}, "structure": {"cell": {"a": 6.792, "b": 7.148, "c": 9.449, "alpha": 103.9, "beta": 102.96, "gamma": 111.9}, "sites": [["Ni", "1a", 0, 0, 0], ["C", "2i", 0.1179, 0.2598, 0.5621], ["C", "2i", 0.197, 0.7368, 0.1198], ["C", "2i", 0.2493, 0.7877, 0.8586], ["C", "2i", 0.3057, 0.7209, 0.9971], ["O", "2i", 0.1068, 0.8624, 0.1438], ["O", "2i", 0.1268, 0.8843, 0.8468], ["O", "2i", 0.2117, 0.6254, 0.2029], ["O", "2i", 0.2931, 0.2859, 0.1054], ["O", "2i", 0.3343, 0.7454, 0.7573], ["N", "2i", 0.0807, 0.7379, 0.4622], ["N", "2i", 0.2143, 0.2752, 0.4521], ["N", "2i", 0.2283, 0.2502, 0.6933], ["N", "2i", 0.3997, 0.2274, 0.4649], ["H", "2i", 0.136, 0.7074, 0.3705], ["H", "2i", 0.1069, 0.2373, 0.3428], ["H", "2i", 0.1642, 0.7382, 0.5668], ["H", "2i", 0.143, 0.2066, 0.7648], ["H", "2i", 0.2845, 0.5561, 0.9527], ["H", "2i", 0.2777, 0.4169, 0.151], ["H", "2i", 0.3673, 0.2281, 0.6939], ["H", "2i", 0.3509, 0.0908, 0.3733], ["H", "2i", 0.4344, 0.2941, 0.1695], ["H", "2i", 0.4888, 0.8166, 0.0588], ["H", "2i", 0.526, 0.3491, 0.4537]], "relaxed_in": "r²SCAN+rVV10", "starting_structure": "a measured one from the Crystallography Open Database"}, "ground_state": {"method": "r²SCAN+rVV10", "program": "dft", "energy_above_hull_meV_per_atom": 110}, "notes_on_the_results": {"notes": ["By their coarse meshes of k-points, the list's energies can be several meV off.", "The lowest orders that were compared lie within 1 meV per magnetic atom of each other, so in this method the crystal would order only below about 10 K, if at all, unless other pairs of spins couple more strongly.", "The magnetic order is undecided, since the lowest states are too close to rank with confidence. One of them has opposed spins and no net moment, and the values are for another.", "No state is clearly lower than this one, of those found from nine collinear starts. The list's distances and energies, per Ni, are from rougher runs with fewer k-points, on the structure relaxed from parallel spins. With the full k-points, and relaxed only where that promised a gain, the best other state lies 0.4 meV per Ni lower. That is so slight that parallel spins are shown by convention. The list leaves out further states, from −0.2 up.", "Removing the spin costs 2.0 eV with no atom moved, so that wasn't relaxed."]}}